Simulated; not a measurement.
{"step": "H in the O vacancy → the vacancy + H on a nearby anion, in a cell of charge +1", "site": "a vacancy of O", "place": "2.0 Å into the amorphous ZrO₂ from interface 1, amorphous ZrO₂ under amorphous SiO₂", "stack": "amorphous ZrO₂ on amorphous SiO₂", "series": ["the step H in the O vacancy → the vacancy + H on a nearby anion, in a cell of charge +1, at the O vacancy of amorphous ZrO₂ in a stack of amorphous ZrO₂ on amorphous SiO₂, by its depth at interface 1, amorphous ZrO₂ under amorphous SiO₂", "H in the O vacancy → the vacancy + H on a nearby anion, in a cell of charge +1, at the vacancy that O114 leaves in a stack of amorphous HfO₂ on amorphous SiO₂, and in stacks of the same bonding, by the share of Zr among Hf and Zr"], "model": "The clean cell has 225 atoms and is 11.0 × 11.0 Å in the plane. It repeats 12 Å of amorphous ZrO₂ and 12 Å of amorphous SiO₂, with no vacuum. The periodic stack has 12 Å of amorphous ZrO₂ and 12 Å of amorphous SiO₂, with two abrupt interfaces and no hydrogen. Both glasses were melted and quenched together, with walls to keep their cations from mixing, on the learned potential NEP89, and then annealed on the learned potential PET-MAD, while a restraint kept the layers from polarising along the normal. This one was chosen from 12 that r²SCAN relaxed, by their energies, gaps, built-in fields and odd coordinations. It was made with Hf, of which Zr then replaced all. r²SCAN aged it by keeping whichever of 483 local disturbances lowered it, and relaxed its atoms and its period at a fixed area. It is one model of many possible local structures.", "method": "Plane-wave PAW DFT in our DFT code, with waves that fade out about a cutoff of 510 eV and end at 561, the one k-point (¼, ¼, ¼) and 0.01 eV of Gaussian smearing. A model of springs sketched routes for this step, with its possible partners and the sides from which they meet. A learned potential followed those, and proposed 4 routes. The meta-GGA r²SCAN took a single point at each one's top, and relaxed the ends of the lowest 3, with all atoms free in a fixed lattice. It ran a climbing-image nudged elastic band of five inner images on 1 of them. The screened hybrid HSE06 then relaxed that route's ends and band again. The values in the double range-separated hybrid HISS are single points on HSE06's structures. A charge's periodic images are removed by this study's own solution of Komsa and Pasquarello's model for layered dielectrics. A band edge is the bulk's in the same functional, lined up by the potential in its layer. Every functional's start, top and end were solved with a search for lower electronic states. This is one step at one site of one model, and another mechanism can be lower. The energies have no vibrations, tunnelling or temperature.", "known_errors": "Against 10 measured activation energies of H₂'s reaction with dangling bonds and of the H's loss, with zero-point terms, HSE06 was 0.35 eV off on average (16% of their size). That missed our marks, but beat predicting no change between like cases. The others' mean misses were: HISS 0.36 eV (17%), r²SCAN 0.39 eV (18%). At the Si and Ge of a channel, its barriers counted from H₂ in the gas were on average 0.33 eV too low (21%), and its energies to free an H atom 0.48 eV too high (18%). Some of the measured barriers count from H₂ dissolved in the oxide, which could move that first error by 0.1 eV (6%) either way. Those are all in Si, SiGe, SiC or SiO₂, and no other material's, passivant's or step's energy was checked. In 162 cases drawn at random, a wider search from another seed found a top over 0.1 eV lower in r²SCAN for 11, by up to 1.05 eV (65% of its barrier). In 124 cases, VASP's r²SCAN barrier on the same structures differed by 0.01 eV on average (0.9%).", "notes": ["In r²SCAN another route's end, with the products placed otherwise, lies 0.24 eV under this one's, so the barrier from there is that much higher."], "conventions": "The reaction energy is the end's less the start's. Each is this route's own local minimum, with the reactants or the products side by side, and their lowest form can lie well under it. Atoms keep their numbers in the clean stack, but for added ones and the site's own H, which follow those, and z runs across the layers. Each near atom is given in one periodic image, so a bond may cross the cell's edge. An IAO charge is an atom's charge in our DFT code's intrinsic atomic orbitals. This thin cell's gap is wider than the bulk's, so it can hold a carrier on atoms that it would leave in a thick layer.", "bonds_in_HSE06": {"broken": ["Zr3–H226", "Zr9–O100", "Zr14–O50", "Zr25–H226", "Zr40–H226"], "formed": ["Zr9–O204", "Zr11–O69", "Zr20–O50", "O162–H226"]}, "barrier_eV": {"HSE06": 2.77, "HISS": 3.01, "r²SCAN": 2.76}, "reverse_barrier_eV": {"HSE06": 0.45, "HISS": 0.59, "r²SCAN": 0.34}, "reaction_energy_eV": {"HSE06": 2.32, "HISS": 2.42, "r²SCAN": 2.41}, "agreement_of_the_functionals": {"spread_of_the_barrier": "0.25 eV, or 9% of HSE06's barrier", "all_give_the_reaction_energy_one_sign": true}, "paths": {"HSE06": {"distance_along_it_angstrom": [0.0, 0.71, 1.51, 2.25, 2.9, 3.69, 4.52], "uncorrected_energy_eV": [0.0, 0.16, 1.12, 2.76, 2.48, 2.37, 2.29], "lengths_angstrom": {"Zr3–H226": [2.24, 2.46, 2.79, 3.05, 3.18, 3.21, 3.33], "Zr9–O100": [2.74, 2.8, 2.8, 2.83, 2.87, 2.95, 3.07], "Zr9–O204": [2.97, 2.92, 2.91, 2.89, 2.86, 2.78, 2.64], "Zr11–O69": [3.17, 3.13, 3.1, 3.08, 3.0, 2.89, 2.73], "Zr14–O50": [2.29, 2.3, 2.31, 2.34, 2.52, 2.77, 2.95], "Zr20–O50": [3.03, 2.95, 2.88, 2.82, 2.59, 2.37, 2.28], "Zr25–H226": [2.14, 2.27, 3.0, 3.58, 3.92, 4.23, 4.51], "Zr36–H226": [3.42, 3.01, 2.56, 2.57, 2.7, 2.73, 2.78], "Zr40–H226": [2.21, 2.14, 2.13, 2.43, 2.84, 3.43, 3.83], "O162–H226": [3.06, 2.79, 2.09, 1.23, 0.99, 0.98, 0.98]}}, "r²SCAN": {"distance_along_it_angstrom": [0.0, 0.67, 1.47, 2.31, 2.97, 3.76, 4.58], "uncorrected_energy_eV": [0.0, 0.12, 0.96, 2.75, 2.56, 2.44, 2.38], "lengths_angstrom": {"Zr3–H226": [2.23, 2.39, 2.77, 3.08, 3.18, 3.24, 3.33], "Zr9–O100": [2.68, 2.73, 2.73, 2.73, 2.8, 2.87, 2.98], "Zr9–O204": [3.0, 2.96, 2.94, 2.95, 2.89, 2.81, 2.7], "Zr11–O69": [3.15, 3.11, 3.08, 3.08, 2.97, 2.87, 2.74], "Zr14–O50": [2.28, 2.31, 2.32, 2.35, 2.56, 2.75, 2.92], "Zr20–O50": [3.02, 2.92, 2.84, 2.79, 2.53, 2.38, 2.3], "Zr25–H226": [2.14, 2.24, 2.91, 3.62, 3.94, 4.28, 4.55], "Zr36–H226": [3.43, 3.1, 2.54, 2.54, 2.67, 2.71, 2.77], "Zr40–H226": [2.23, 2.17, 2.12, 2.45, 2.86, 3.49, 3.84], "O162–H226": [3.04, 2.82, 2.18, 1.21, 0.99, 0.98, 0.98]}}}, "hydrogen's_vibrations_in_r²SCAN": {"moving_atoms_with_all_others_held": ["H226"], "harmonic_modes_per_cm": {"start": [751, 1096, 1193], "top": ["1135i", 932, 1122], "end": [648, 1100, 3292]}, "zero_point_energy_to_add_eV": {"barrier": {"H": -0.061, "D": -0.043}, "reverse_barrier": {"H": -0.185, "D": -0.131}, "reaction_energy": {"H": 0.124, "D": 0.088}}}, "rates": {"about": "Estimates as (kT/h) exp(−barrier/kT), with any zero-point term above, and with no entropy or tunnelling. They are for atoms that already lie as at that end, so the supply of a reactant isn't in them. A barrier under 0.15 eV has none, nor has a path with no top between its ends, or an end that is held or that lies over a dip. The isotope ratio is from the harmonic partition functions of the modes above. An error of 0.1 eV is a factor of 18 at 125 °C, and of 6 at 400 °C.", "forward at 125 °C": {"log10_per_second": {"HSE06": -21.4, "HISS": -24.4, "r²SCAN": -21.2}, "spread_in_decades": 3.2, "rate_over_that_with_D_for_every_moving_H": 1.8}, "forward at 400 °C": {"log10_per_second": {"HSE06": -7.1, "HISS": -8.9, "r²SCAN": -7.1}, "spread_in_decades": 1.8, "rate_over_that_with_D_for_every_moving_H": 1.6}, "reverse at 125 °C": {"log10_per_second": {"HSE06": 9.6, "HISS": 7.8, "r²SCAN": 11.0}, "spread_in_decades": 3.2, "rate_over_that_with_D_for_every_moving_H": 5.1}, "reverse at 400 °C": {"log10_per_second": {"HSE06": 11.2, "HISS": 10.1, "r²SCAN": 12.0}, "spread_in_decades": 1.9, "rate_over_that_with_D_for_every_moving_H": 2.7}}, "electrons_in_HSE06": {"gap of amorphous ZrO₂, eV": 5.06, "start": {"iao_charges": {"H226": -0.36, "Zr25": 1.48, "Zr36": 1.66, "Zr3": 1.55, "Zr40": 1.7, "O162": -0.86}}, "top": {"iao_charges": {"H226": 0.1, "Zr25": 1.38, "Zr36": 1.57, "Zr3": 1.48, "Zr40": 1.53, "O162": -0.84}, "localised orbitals over the valence edge of amorphous ZrO₂": [{"eV": 2.58, "spin": "both", "filling": 1.0, "largest_shares": {"H226": 0.31, "Zr40": 0.12, "Zr25": 0.09, "O162": 0.09}}, {"eV": 4.88, "spin": "both", "filling": 0.0, "largest_shares": {"Zr3": 0.11, "Zr25": 0.05, "Zr30": 0.05, "Zr40": 0.05}}]}, "end": {"iao_charges": {"H226": 0.4, "Zr25": 1.21, "Zr36": 1.61, "Zr3": 1.39, "Zr40": 1.52, "O162": -0.81}, "localised orbitals over the valence edge of amorphous ZrO₂": [{"eV": 3.14, "spin": "both", "filling": 1.0, "largest_shares": {"Zr25": 0.26, "Zr40": 0.2, "Zr3": 0.16}}]}}, "ends_in_HSE06": {"start": [{"atom": "H226", "bonds_angstrom": {"Zr25": 2.142, "Zr40": 2.21, "Zr3": 2.243}, "bond_angles_degrees": [97.3, 111.6, 142.0]}, {"atom": "Zr25", "bonds_angstrom": {"O78": 1.989, "O64": 2.061, "O177": 2.101, "H226": 2.142, "O100": 2.208, "O220": 2.215, "O198": 2.221}}, {"atom": "Zr36", "bonds_angstrom": {"O210": 1.951, "O44": 1.953, "O177": 2.099, "O179": 2.138, "O207": 2.211, "O88": 2.493}}, {"atom": "Zr3", "bonds_angstrom": {"O78": 1.967, "O120": 2.032, "O80": 2.063, "O79": 2.075, "O109": 2.209, "H226": 2.243}}, {"atom": "Zr40", "bonds_angstrom": {"O46": 1.981, "O50": 1.991, "O222": 2.063, "H226": 2.21, "O198": 2.215, "O207": 2.466}}, {"atom": "O162", "bonds_angstrom": {"Si154": 1.622, "Zr24": 1.978}, "bond_angles_degrees": [134.1]}], "end": [{"atom": "H226", "bonds_angstrom": {"O162": 0.98}}, {"atom": "Zr25", "bonds_angstrom": {"O78": 1.984, "O64": 2.077, "O177": 2.144, "O100": 2.2, "O198": 2.305, "O220": 2.35}}, {"atom": "Zr36", "bonds_angstrom": {"O210": 1.976, "O44": 1.999, "O177": 2.074, "O207": 2.139, "O179": 2.148, "O88": 2.487}}, {"atom": "Zr3", "bonds_angstrom": {"O78": 1.991, "O79": 2.062, "O80": 2.073, "O120": 2.089, "O109": 2.209}}, {"atom": "Zr40", "bonds_angstrom": {"O46": 2.019, "O50": 2.026, "O222": 2.049, "O198": 2.145, "O207": 2.641}}, {"atom": "O162", "bonds_angstrom": {"H226": 0.98, "Si154": 1.69, "Zr24": 2.292}, "bond_angles_degrees": [107.8, 108.1, 134.7]}]}, "near_atoms_in_HSE06_angstrom": {"start": {"H226": [-0.33, 0.98, -1.4], "O162": [0.7, -0.67, 0.96], "Zr40": [0.67, 2.33, 0.03], "O222": [2.15, 1.04, -0.58], "O207": [-1.05, 1.47, 1.59], "Zr36": [-2.47, -0.12, 1.03], "Si154": [0.09, -1.24, 2.35], "O210": [-2.13, -1.57, -0.24], "Zr24": [2.4, -0.97, -0.02], "O80": [1.67, -1.29, -1.96], "O44": [-1.49, -1.02, 2.46], "Zr3": [0.1, -0.5, -3.04], "O177": [-2.94, 1.09, -0.62], "O197": [0.9, -0.48, 3.51], "O78": [-1.72, 0.2, -3.28], "Zr25": [-2.02, 1.92, -2.32], "O198": [-1.0, 3.37, -0.98], "O79": [-0.71, -2.37, -2.66], "O206": [0.37, -2.81, 2.44], "O191": [2.09, -3.04, -0.17], "O50": [1.52, 3.41, -1.4], "Si136": [-1.63, 1.88, 3.07], "O109": [1.62, 1.0, -3.6], "Zr20": [3.32, 1.16, -2.34], "O64": [-0.57, 2.77, -3.5], "O88": [-3.23, 1.36, 2.88], "O179": [-4.59, -0.38, 0.9], "Zr14": [-0.08, 4.59, -2.54], "O100": [-3.11, 3.83, -2.47], "O69": [3.81, 3.01, -3.16], "Zr9": [-2.96, 4.52, -5.12], "Zr11": [4.68, 3.55, -6.16], "O204": [-4.62, 3.87, -7.48]}, "top, those over 0.1 Å from the start": {"H226": [0.0, 0.0, 0.0], "O162": [0.64, -0.66, 0.82], "O207": [-1.0, 1.56, 1.68], "Zr36": [-2.39, 0.02, 0.96], "Zr24": [2.56, -0.98, -0.08], "O177": [-3.09, 1.23, -0.58], "O197": [0.94, -0.47, 3.41], "O78": [-1.72, 0.17, -3.14], "O50": [1.59, 3.32, -1.48]}, "end, those over 0.1 Å from the start": {"H226": [-0.13, -1.39, 0.22], "O162": [0.52, -1.05, 0.87], "Zr40": [0.72, 2.33, -0.09], "O222": [2.07, 0.84, -0.48], "O207": [-1.03, 1.37, 1.64], "Si154": [-0.06, -1.41, 2.42], "O210": [-2.02, -1.55, -0.26], "Zr24": [2.59, -1.06, -0.12], "O80": [1.59, -1.42, -1.95], "O44": [-1.61, -1.1, 2.47], "O177": [-3.05, 1.16, -0.58], "O197": [0.9, -0.56, 3.38], "Zr25": [-1.93, 1.93, -2.24], "O198": [-0.78, 3.53, -1.04], "O79": [-0.82, -2.3, -2.68], "O206": [0.21, -2.95, 2.59], "O50": [1.95, 3.03, -1.54], "Zr20": [3.24, 1.3, -2.28], "Zr14": [-0.16, 4.71, -2.73], "O100": [-3.06, 3.82, -2.3], "O69": [3.95, 3.03, -3.38], "Zr9": [-3.0, 4.57, -5.28], "Zr11": [4.68, 3.51, -5.96], "O204": [-4.55, 3.91, -7.31]}}, "run_times": ["r²SCAN relaxation in our DFT code (225 atoms): 62 s on 16 vCPUs (AMD EPYC).", "r²SCAN single point with a search for lower states in our DFT code, 4 runs (225 atoms): 164 to 963 s each on 16 vCPUs (AMD EPYC, Intel Xeon).", "sketches of the reaction's routes from a model of springs: 6 s on 2 vCPUs (AMD EPYC).", "searches for saddles and their ends with a learned potential, and not DFT (225 atoms): 27 s on one shared H100.", "r²SCAN single point in our DFT code, 4 runs (225 atoms): 35 to 65 s each on 16 vCPUs (AMD EPYC, Intel Xeon).", "r²SCAN relaxation of a reaction's end in our DFT code, 6 runs (225 atoms): 65 to 244 s each on 16 vCPUs (AMD EPYC, AMD EPYC 9755, Intel Xeon).", "r²SCAN elastic band in our DFT code (225 atoms): 963 s on 16 vCPUs (AMD EPYC 9755).", "HSE06 relaxation in our DFT code (225 atoms): 460 s on 16 vCPUs (AMD EPYC).", "HSE06 single point with a search for lower states in our DFT code (225 atoms): 636 s on 32 vCPUs (AMD EPYC).", "HSE06 relaxation of a reaction's end in our DFT code (225 atoms): 697 s on 16 vCPUs (Intel Xeon).", "HSE06 relaxation of a reaction's end in our DFT code (225 atoms): 18 s on one H100.", "HSE06 elastic band in our DFT code (225 atoms): 95 s on one H100.", "HSE06 single point with a search for lower states in our DFT code, 3 runs (225 atoms): 40 to 47 s each on one H100.", "HISS single point with a search for lower states in our DFT code, 3 runs (225 atoms): 60 to 67 s each on one H100.", "HISS single point with a search for lower states in our DFT code (225 atoms): 663 s on 32 vCPUs (AMD EPYC).", "r²SCAN displacements of hydrogen in our DFT code, 3 runs (225 atoms): 148 to 314 s each on 16 vCPUs (AMD EPYC, Intel Xeon)."]}